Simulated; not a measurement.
{"formula": "La2ZrIr4Ga3", "space_group": "P-4m2", "property": "electric field gradients and quadrupole couplings", "method": {"name": "r²SCAN", "program": "dft", "known_error": "These runs use's own PAW data, which differ from the ground state's."}, "notes": ["The gradients are for atoms at rest. Vzz is the tensor's principal value of largest size. A coupling is the size of eQVzz/h, for the isotope's tabulated quadrupole moment Q (Stone, IAEA, INDC(NDS)-0833, 2021). A site's number counts its element's sites in the structure's order.", "Spin–orbit coupling is left out, which can move the gradients at and beside Ir. In our tests it moved some heavy elements' by next to nothing, and Bi's in Bi₂Se₃ by over half."], "caution": "Some of these results are doubtful; see the notes after them.", "structure": {"cell": {"a": 4.258, "c": 10.892}, "sites": [["La", "2g", 0, 0.5, 0.2727], ["Zr", "1a", 0, 0, 0], ["Ir", "1c", 0.5, 0.5, 0.5], ["Ir", "1d", 0, 0, 0.5], ["Ir", "2g", 0, 0.5, 0.8538], ["Ga", "1b", 0.5, 0.5, 0], ["Ga", "2g", 0, 0.5, 0.6186]], "relaxed_in": "r²SCAN", "starting_structure": "a calculated one from the Alexandria database"}, "values": {"sites": {"La": {"Vzz_1e21_V_per_m2": -2.53, "asymmetry": 0.36, "isotope": "139La", "quadrupole_coupling_size_MHz": 12.6, "highest_NQR_line_MHz": 2.67}, "Zr": {"Vzz_1e21_V_per_m2": 3.5, "asymmetry": 0.0, "isotope": "91Zr", "quadrupole_coupling_size_MHz": 14.9, "highest_NQR_line_MHz": 4.47}, "Ir1": {"Vzz_1e21_V_per_m2": 30.9, "asymmetry": 0.0, "Vzz_axis": "along c", "isotope": "191Ir", "quadrupole_coupling_size_MHz": 610, "highest_NQR_line_MHz": 305}, "Ir2": {"Vzz_1e21_V_per_m2": 27.4, "asymmetry": 0.0, "Vzz_axis": "along c", "isotope": "191Ir", "quadrupole_coupling_size_MHz": 540, "highest_NQR_line_MHz": 270}, "Ir3": {"Vzz_1e21_V_per_m2": -32.8, "asymmetry": 0.77, "Vzz_axis": "along c (towards a neighbouring Ga)", "isotope": "191Ir", "quadrupole_coupling_size_MHz": 647, "highest_NQR_line_MHz": 354}, "Ga1": {"Vzz_1e21_V_per_m2": 1.37, "asymmetry": 0.0, "isotope": "69Ga", "quadrupole_coupling_size_MHz": 5.67, "highest_NQR_line_MHz": 2.84}, "Ga2": {"Vzz_1e21_V_per_m2": -3.5, "asymmetry": 0.04, "isotope": "69Ga", "quadrupole_coupling_size_MHz": 14.5, "highest_NQR_line_MHz": 7.23}}}, "ground_state": {"method": "r²SCAN", "program": "dft", "energy_above_hull_meV_per_atom": 9, "magnetic_order": "none"}, "notes_on_the_results": {"notes": ["By Löwdin's projections in the DFT code, Ir1's d orbitals hold 8.09 electrons, and dxy + dx²−y² − (dxz + dyz)/2 − dz² is −0.15, with z along the axis of Vzz; Ir2's d orbitals hold 8.08 electrons, and dxy + dx²−y² − (dxz + dyz)/2 − dz² is −0.17, with z along the axis of Vzz; Ir3's d orbitals hold 8.11 electrons, and dxy + dx²−y² − (dxz + dyz)/2 − dz² is +0.08, with z along the axis of Vzz. These counts move charge from anions to cations, so they compare only between sites with like neighbours, and to about 0.03 electron. A positive imbalance makes Vzz more positive, but uneven p orbitals, which aren't counted, often outweigh it.", "The gradient at Ir1, Ir2 and Ir3 is less sure than the known error says.", "At La, Zr, Ga1 and Ga2, a coarser mesh of k-points may change the gradient by up to a quarter, or by 0.04 × 10²¹ V/m² where it is small."]}, "run_times": {"this_property": ["r²SCAN single point with electric field gradients (10 atoms, 1,960 k-points): 1.7 min on 4 vCPUs (Intel Xeon).", "r²SCAN single point with electric field gradients on a coarser k-mesh as a check (10 atoms, 968 k-points): 58 s on 4 vCPUs (Intel Xeon).", "r²SCAN single point (10 atoms, 432 k-points): 54 s on 4 vCPUs (AMD EPYC).", "Together these used 14 vCPU-minutes."]}}